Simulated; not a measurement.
{"formula": "Zr4CoNiP2", "space_group": "Pm", "property": "magnetic moments under pressure", "method": {"name": "r²SCAN, from cells of slightly less and more volume with the shape and atoms relaxed, at 0 K", "program": "dft", "known_error": "In our tests of r²SCAN on three strongly magnetic metals, the net moment's fall with pressure was within 12% of the measured one in two of them, but three times too small in YFe₂, and in 29 crystals whose d ln m/d ln V was 1 or more, another meta-GGA found no magnetic order in half, and typically differed by a factor of two in the rest."}, "notes": ["The remaining notes are on the crystal's structure and ground state.", "r²SCAN puts the magnetic metals Cr, Fe and Co too low in energy beside many of their compounds, so one that has been made can seem unstable, most of all where that element is among its competing phases.", "A non-collinear magnetic order, of which none was calculated, may be lower.", "r²SCAN can give a metal moments that are too large, or that the real one lacks, and can choose the wrong order."], "values": {"log_moment_slope_with_log_volume": 5.6, "hydrostatic_bulk_modulus_GPa": 154}, "structure": {"cell": {"a": 5.244, "b": 3.632, "c": 7.463, "beta": 109.93}, "sites": [["Zr", "1a", 0, 0, 0], ["Zr", "1a", 0.4911, 0, 0.4953], ["Zr", "1b", 0.0704, 0.5, 0.6491], ["Zr", "1b", 0.5568, 0.5, 0.1346], ["Co", "1a", 0.4217, 0, 0.8649], ["Ni", "1b", 0.1333, 0.5, 0.2817], ["P", "1a", 0.9232, 0, 0.3591], ["P", "1b", 0.6379, 0.5, 0.7814]], "relaxed_in": "r²SCAN", "starting_structure": "a calculated one from the Open Quantum Materials Database"}, "ground_state": {"method": "r²SCAN", "program": "dft", "energy_above_hull_meV_per_atom": 3, "magnetic_order": "antiferromagnetic"}, "notes_on_the_results": {"notes": ["With 2% less and more volume (steps of 0.02 in ln V), and the shape and atoms relaxed, in the same magnetic order, the pressure changes by +3.21 and −2.96 GPa, which is a bulk modulus of 154 GPa. Each 1% of volume changes a by 0.31%, b by 0.30% and c by 0.37%, and the angles too.", "The integral of the spin density's size, which is 0.19 μB per atom, changes by −12.24% when squeezed and by +10.15% when stretched, so d ln m/d ln V is 5.60."]}, "run_times": {"this_property": ["r²SCAN relaxation in a fixed cell, 7 runs (16 atoms, 384 k-points, spin-polarised): from 2.1 min to 4.5 min (both of those: 4 steps) on 16 vCPUs (AMD EPYC), summing to 23 min."]}}